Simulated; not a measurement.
{"formula": "Co(N2H5)2(SO4)2", "space_group": "P-1", "property": "effective masses", "method": {"name": "r²SCAN+U+rVV10 without spin–orbit coupling or phonons, as the bare bands' conductivity masses, averaged over each edge's carriers at 300 K", "program": "The DFT code and BoltzTraP2 26.3.1"}, "notes": ["A carrier's mass is the harmonic mean over directions.", "The distance to the next band is the least at one k-point, among the states within 0.1 eV of the edge.", "The moments are held in their order, which a real crystal may have lost at 300 K. Another order, even of nearly the same energy, can halve or double a heavy mass.", "Values are capped at 50 mₑ. A heavier mass is only rough, and the interpolation's noise can make it far too light.", "These masses can depend strongly on the U, and with the same U two codes differed by a quarter in one of our tests. Real carriers in such a crystal may hop as small polarons, which are left out.", "The remaining notes are on the crystal's structure and ground state.", "In our tests on oxides, the gap in r²SCAN with a U missed measured ones by 0.5 eV on average, and was about as often too wide as too narrow.", "r²SCAN+U+rVV10 can choose the wrong magnetic order, or give one to a crystal that really has none."], "caution": "Some of these results are doubtful; see the notes after them.", "values": {"electron_mass_mₑ": "over 50", "electron_masses_by_direction_mₑ": {"along a": "over 50", "normal to the ac plane": "over 50", "at 5° from the normal to the ab plane": "over 50"}, "electron_density_of_states_mass_mₑ": 30, "effective_density_of_conduction_states_at_300_K_per_cm3": 4.1e+21, "distance_to_the_next_conduction_band_of_its_spin_eV": 0.91, "hole_mass_mₑ": 5.0, "hole_masses_by_direction_mₑ": {"at 12° from [101]": 2.6, "at 16° from the normal to the ac plane": 5.5, "at 21° from [10−1]": 34}, "hole_density_of_states_mass_mₑ": 4.8, "effective_density_of_valence_states_at_300_K_per_cm3": 2.6e+20, "distance_to_the_next_valence_band_of_its_spin_eV": 0.14}, "structure": {"cell": {"a": 5.322, "b": 5.729, "c": 7.25, "alpha": 92.91, "beta": 105.5, "gamma": 98.5}, "sites": [["Co", "1a", 0, 0, 0], ["N", "2i", 0.063, 0.8269, 0.2558], ["N", "2i", 0.2599, 0.6747, 0.2834], ["H", "2i", 0.1209, 0.941, 0.378], ["H", "2i", 0.108, 0.2774, 0.7376], ["H", "2i", 0.2126, 0.5471, 0.1701], ["H", "2i", 0.2778, 0.5972, 0.412], ["H", "2i", 0.4373, 0.7809, 0.2882], ["S", "2i", 0.3609, 0.7481, 0.7809], ["O", "2i", 0.1611, 0.7288, 0.8924], ["O", "2i", 0.3045, 0.529, 0.6491], ["O", "2i", 0.34, 0.9552, 0.668], ["O", "2i", 0.3708, 0.2333, 0.0844]], "relaxed_in": "r²SCAN+U+rVV10 (U = 2.3 eV on Co)", "starting_structure": "a calculated one from the Materials Cloud three-dimensional crystals database, as copied in the data set Massive Atomic Diversity"}, "ground_state": {"method": "r²SCAN+U+rVV10", "program": "dft", "energy_above_hull_meV_per_atom": 87, "magnetic_order": "antiferromagnetic"}, "notes_on_the_results": {"notes": ["Electrons: 850 mₑ along a, 13000 normal to the ac plane and 31000 at 5° from the normal to the ab plane, with a harmonic mean of 2300. Their density-of-states mass, with all bands and valleys, is 29.9 mₑ. At the edge's own wavevector, the next band of its spin lies 0.94 eV higher. Among the states within 0.1 eV of the edge, that vertical distance falls to about 0.91 eV.", "The magnetic cell is twice as large as the crystal's primitive cell. That folds the bands, so the next band can be the same one, brought from another wavevector.", "The remaining notes are on the crystal's structure and ground state.", "One compound that might be among its lowest competing phases, Co₉S₈ (structure by analogy, space group C222, with 34 atoms in its primitive cell), went uncalculated, so the energy above the hull may be too low."], "on_the_method": {"known_error": "We have no test on magnets or on bands as narrow as its electrons' and holes', whose masses depend strongly on the functional and the U, and whose real carriers often hop as small polarons."}}, "run_times": {"this_property": ["r²SCAN+U+rVV10 single point with band energies, 4 runs (50 atoms, 96 k-points, spin-polarised): from 60 s (bands at 71 k-points) to 2.2 min (bands at 320 k-points) on 16 vCPUs (AMD EPYC), summing to 6.8 min.", "BoltzTraP2, band interpolation and Boltzmann transport (50 atoms, 8 bands, 337 irreducible k-points): 5 s on 4 vCPUs (AMD EPYC).", "Together these used 1.8 vCPU-hours."]}}